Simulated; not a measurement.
{"title": "The residual resistivity of TaC (rock salt) with Ru on sites of Ta, 12.0 for each 100 of all its sites, which is 24% of its Ta sites", "composition, at.%": {"Ta": 38.0, "C": 50.0, "Ru": 12.0}, "the perfect crystal": "TaC (rock salt), Fm-3m (225)", "series": ["The residual resistivity of TaC (rock salt) with Ru on sites of Ta", "The residual resistivity of TaC (rock salt) with defects, about 12 for each 100 of all the crystal's sites", "The residual resistivity of carbides with Ru on sites of the other element, about 12 for each 100 of all the crystal's sites"], "method": "The Kubo–Greenwood formula, summed by our own script on the levels and velocities of plane-wave PAW DFT in VASP 6.6.1, in r²SCAN, PBEsol and LDA, all on structures that PBEsol relaxed at 520 eV on 2×2×2 k-points. Each method has one self-consistent run on each cell, on 8 other inequivalent k-points, at 400 eV, with a Gaussian smearing of 0.1 eV and the PBE PAW datasets C, Ru and Ta. The runs have no spin, and no moments were tried. A periodic cell conducts perfectly by itself, so each one's conductivity, as a mean over directions, was summed with an added scattering rate η of 0.1 to 0.5 eV (a Lorentzian's half width), and fitted to 1/(ρ + aη) + cη. The result is the cells' mean ρ, and the extrapolation is our own. The atoms are at rest, so it leaves out phonons, as well as grain boundaries, surfaces, spin–orbit coupling and localisation beyond the cell.", "structures found by": "Three supercells of different shapes each had 104 Ta and 104 C sites. In each, 25 random Ta atoms were replaced by Ru. Each cell was shaken and relaxed on the learned potential PET-MAD, and PBEsol then relaxed its atoms and its cell. The disorder is frozen in, and wasn't annealed. We didn't calculate whether the crystal would hold so much, or would hold it in this form, so a real film may instead have other defects, clusters or a second phase.", "our tests": "We compared about 680 of our results with about 3 defects for each 100 sites, in PBEsol, with the dilute limit by another method and program, which they needn't match exactly. In hosts with ample carriers, about 530 defects with no spin gave a median of 0.99 times that limit, with four fifths between 0.78 and 1.22 times, and all between 0.3 and 2.5. Another 70 weak scatterers, whose limit is under 5 µΩ·cm, gave 0.8 to 2.3 times, and 34 that were run with spin 0.2 to 1.9. In semimetals and other hosts with few carriers, 46 gave 0.1 to 3.3 times. That leaves out the cases that we call unresolved and ten whose guests lay in another place, and no larger amount was compared. The functionals share these errors, so their spread is no bound on them.", "lab check": "This method narrowly passed its lab check on crystals. r²SCAN (or PBEsol, for three with moments) was off by a factor of 1.32 on average, where our limit for passing is 1.35, against the measured residual resistivities of 21 crystals with 2 to 26% of vacancies or solutes. It gave 0.6 to 1.3 times the measured value, but 3.5 times for one nitride whose perfect crystal is unstable. It put in the right order all ten pairs that differ only in amount, and whose measured values differ by over 20%. None had interstitials or exchanged atoms, and none was of NiAl, TiN, Ru, Mo, Rh or Ir.", "results": {"r²SCAN": {"the residual resistivity, in µΩ·cm": 212, "the same from each cell alone, µΩ·cm": [216, 204, 216], "the same from η of 0.2 to 0.6 eV, µΩ·cm": 211, "the same for the perfect crystal, which should give zero, µΩ·cm": 0.1, "states at the Fermi level, per eV and atom": 0.25, "the perfect crystal's states there": 0.31}, "PBEsol": {"the residual resistivity, in µΩ·cm": 202, "the same from each cell alone, µΩ·cm": [205, 195, 205], "the same from η of 0.2 to 0.6 eV, µΩ·cm": 199, "the same for the perfect crystal, which should give zero, µΩ·cm": 0.1, "states at the Fermi level, per eV and atom": 0.27, "the perfect crystal's states there": 0.32}, "LDA": {"the residual resistivity, in µΩ·cm": 201, "the same from each cell alone, µΩ·cm": [203, 196, 204], "the same from η of 0.2 to 0.6 eV, µΩ·cm": 198, "the same for the perfect crystal, which should give zero, µΩ·cm": 0.1, "states at the Fermi level, per eV and atom": 0.28, "the perfect crystal's states there": 0.32}}, "the methods' range, as % of their mean": 5, "the resistivity over the number of defects for each 100 of all the sites, µΩ·cm": {"r²SCAN": 18, "PBEsol": 17, "LDA": 17}, "each element's rough share of the states at the Fermi level within the atoms' spheres, in r²SCAN, %": {"Ta": 55, "C": 15, "Ru": 30}, "the relaxed cells, in PBEsol": {"density, g/cm³": 13.5, "the perfect crystal's density, g/cm³": 14.6, "swelling over the perfect crystal with as many sites, % by volume (unsure by 0.5 points or more)": -2.1, "the largest principal strain of any cell against the perfect crystal, at equal volumes, % (unsure by up to 2 points)": 0.5, "rms move of the atoms from their sites, Å": 0.11, "shortest and typical distance from an atom of the first element to the nearest of the second, Å": {"Ru–Ru": [3.06, 3.24], "Ru–Ta": [2.78, 2.88], "Ru–C": [2.03, 2.09], "Ta–Ta": [2.98, 3.06], "Ta–C": [2.05, 2.16], "C–C": [2.77, 3.04]}}, "the first cell": {"vectors, Å": [[6.574, -8.832, 6.618], [-11.036, -6.648, 0.046], [4.422, -6.584, -11.016]], "atoms, Å": [["C", -2.38, -17.62, -4.49], ["C", -2.2, -8.78, -8.77], ["C", 6.53, -15.38, -2.15], ["C", 8.78, -13.2, -2.23], ["C", -0.06, -17.63, -2.18], ["C", 2.21, -10.98, -6.58], ["C", 4.5, -8.82, -6.6], ["C", -4.41, -13.36, -6.57], ["C", 0.04, -15.44, -4.36], ["C", 2.16, -13.21, -4.41], ["C", 4.34, -11.09, -4.41], ["C", -4.35, -15.43, -4.36], ["C", 2.17, -15.36, -2.17], ["C", 4.36, -13.21, -2.2], ["C", 6.57, -11.09, -2.22], ["C", -2.22, -15.47, -2.14], ["C", -4.41, -8.98, -6.59], ["C", 4.31, -15.36, 0.12], ["C", 6.56, -13.25, 0.09], ["C", -2.25, -17.68, 0.02], ["C", -2.22, -10.99, -6.53], ["C", 0.04, -8.84, -6.61], ["C", 2.18, -6.63, -6.56], ["C", -6.69, -11.04, -6.56], ["C", -2.21, -13.16, -4.37], ["C", -0.04, -11.03, -4.44], ["C", 2.21, -8.76, -4.47], ["C", 4.42, -6.61, -4.39], ["C", -4.4, -11.05, -4.41], ["C", -0.05, -13.22, -2.13], ["C", 2.19, -10.98, -2.2], ["C", 4.4, -8.8, -2.23], ["C", -4.43, -13.24, -2.17], ["C", -0.03, -15.4, 0.06], ["C", 2.18, -13.37, -0.14], ["C", 4.37, -10.99, -0.02], ["C", -4.44, -15.48, 0.04], ["C", -4.39, -6.67, -4.44], ["C", 4.4, -13.27, 2.21], ["C", 6.6, -11.04, 2.14], ["C", -2.21, -15.47, 2.29], ["C", -2.2, -8.71, -4.41], ["C", -0.04, -6.63, -4.4], ["C", 2.21, -4.36, -4.36], ["C", -6.6, -8.85, -4.46], ["C", -2.23, -11.05, -2.13], ["C", -0.01, -8.83, -2.22], ["C", 2.2, -6.58, -2.13], ["C", -6.63, -10.99, -2.16], ["C", -2.31, -13.26, 0.04], ["C", -0.01, -11.04, 0.0], ["C", 2.19, -8.83, 0.01], ["C", 4.39, -6.68, 0.05], ["C", -4.4, -11.02, 0.03], ["C", 0.03, -13.29, 2.28], ["C", 2.21, -11.1, 2.13], ["C", 4.38, -8.85, 2.25], ["C", -4.46, -13.26, 2.27], ["C", -6.59, -6.61, -2.09], ["C", 2.12, -13.21, 4.36], ["C", 4.32, -11.06, 4.42], ["C", -4.43, -15.45, 4.5], ["C", -4.39, -8.83, -2.21], ["C", -2.2, -6.62, -2.11], ["C", 0.02, -4.36, -2.16], ["C", -8.82, -8.84, -2.11], ["C", -2.26, -8.84, 0.02], ["C", 0.01, -6.59, 0.04], ["C", 2.34, -4.31, 0.12], ["C", -6.76, -8.81, -0.14], ["C", -2.23, -11.06, 2.23], ["C", -0.01, -8.85, 2.25], ["C", 2.19, -6.68, 2.29], ["C", -6.76, -11.03, 2.17], ["C", -2.28, -13.29, 4.45], ["C", 0.01, -11.05, 4.42], ["C", 2.2, -8.79, 4.54], ["C", 4.38, -6.62, 4.5], ["C", 0.04, -17.63, -6.6], ["C", -6.63, -4.42, 0.05], ["C", 6.58, -17.68, -4.52], ["C", 8.76, -15.43, -4.38], ["C", 0.04, -19.84, -4.35], ["C", -4.41, -6.62, -0.01], ["C", -2.2, -4.4, 0.0], ["C", -0.03, -2.19, -0.07], ["C", -8.79, -6.65, 0.09], ["C", -4.49, -8.84, 2.21], ["C", -2.24, -6.62, 2.23], ["C", -0.08, -4.4, 2.24], ["C", -4.44, -15.5, -8.75], ["C", 2.21, -15.42, -6.56], ["C", 4.43, -13.21, -6.59], ["C", 6.67, -11.07, -6.55], ["C", -2.2, -15.49, -6.58], ["C", 2.17, -17.64, -4.36], ["C", 4.48, -15.43, -4.32], ["C", 6.59, -13.16, -4.19], ["C", -2.24, -13.24, -8.72], ["C", -0.02, -10.99, -8.82], ["C", 2.19, -8.77, -8.86], ["C", 4.4, -6.6, -8.8], ["C", -4.43, -11.01, -8.77], ["C", -0.03, -13.3, -6.59], ["Ru", 6.66, -15.68, -4.18], ["Ru", 8.98, -13.37, -4.35], ["Ru", -2.12, -17.72, -6.61], ["Ru", 4.26, -13.37, -4.52], ["Ru", 6.44, -10.88, -4.29], ["Ru", 6.76, -13.3, -1.99], ["Ru", 0.09, -11.2, -6.61], ["Ru", 2.35, -8.83, -6.71], ["Ru", -2.1, -15.42, -4.29], ["Ru", 2.02, -13.1, -2.31], ["Ru", 2.13, -15.55, -0.01], ["Ru", 4.43, -13.09, 0.16], ["Ru", -4.55, -11.24, -6.57], ["Ru", -2.2, -10.9, -4.24], ["Ru", 2.24, -6.52, -4.34], ["Ru", -0.23, -13.21, 0.03], ["Ru", -2.32, -6.47, -4.14], ["Ru", -0.17, -13.11, 4.54], ["Ru", 2.04, -10.87, 4.21], ["Ru", -6.53, -8.84, -2.35], ["Ru", -0.06, -2.1, -2.37], ["Ru", -6.53, -11.25, -0.08], ["Ru", 2.07, -4.56, 2.15], ["Ru", -8.9, -8.85, 0.07], ["Ru", -6.54, -6.58, 0.17], ["Ta", 6.65, -13.18, -6.27], ["Ta", 2.23, -19.85, -4.42], ["Ta", 4.41, -17.58, -4.34], ["Ta", -0.08, -13.22, -8.83], ["Ta", 2.12, -10.96, -8.74], ["Ta", 4.43, -8.8, -8.76], ["Ta", -0.09, -15.49, -6.58], ["Ta", 2.17, -13.23, -6.6], ["Ta", 4.42, -10.99, -6.6], ["Ta", -0.11, -17.62, -4.4], ["Ta", 2.22, -15.38, -4.38], ["Ta", -0.04, -19.87, -2.18], ["Ta", 2.2, -17.65, -2.14], ["Ta", 4.31, -15.26, -2.08], ["Ta", -4.39, -13.2, -8.73], ["Ta", -2.2, -11.05, -8.73], ["Ta", -0.03, -8.79, -8.74], ["Ta", 2.14, -6.58, -8.84], ["Ta", -4.28, -15.59, -6.51], ["Ta", -2.23, -13.15, -6.51], ["Ta", 4.41, -6.64, -6.59], ["Ta", -0.07, -13.24, -4.4], ["Ta", 2.18, -11.06, -4.4], ["Ta", 4.38, -8.81, -4.44], ["Ta", -2.29, -17.64, -2.3], ["Ta", 0.01, -15.41, -2.13], ["Ta", 4.39, -11.15, -2.26], ["Ta", 0.02, -17.66, 0.01], ["Ta", 6.57, -11.08, -0.05], ["Ta", -2.29, -8.82, -6.56], ["Ta", -0.05, -6.56, -6.54], ["Ta", 2.18, -4.41, -6.61], ["Ta", -4.35, -13.23, -4.41], ["Ta", -0.03, -8.83, -4.46], ["Ta", -4.44, -15.45, -2.22], ["Ta", -2.25, -13.27, -2.21], ["Ta", -0.02, -11.02, -2.2], ["Ta", 2.18, -8.76, -2.21], ["Ta", 4.39, -6.58, -2.19], ["Ta", -2.25, -15.46, 0.07], ["Ta", 2.18, -11.18, -0.07], ["Ta", 4.38, -8.85, 0.01], ["Ta", -2.25, -17.63, 2.31], ["Ta", -0.03, -15.46, 2.27], ["Ta", 2.2, -13.35, 2.1], ["Ta", 4.4, -11.06, 2.23], ["Ta", -6.64, -11.05, -4.37], ["Ta", -4.37, -8.86, -4.43], ["Ta", 0.05, -4.42, -4.34], ["Ta", -4.45, -11.02, -2.14], ["Ta", -2.17, -8.84, -2.22], ["Ta", 0.03, -6.65, -2.2], ["Ta", 2.22, -4.31, -2.12], ["Ta", -4.47, -13.23, 0.06], ["Ta", -2.17, -11.05, 0.04], ["Ta", 0.0, -8.77, 0.03], ["Ta", 2.21, -6.54, 0.09], ["Ta", -4.43, -15.48, 2.31], ["Ta", -2.2, -13.27, 2.27], ["Ta", 0.03, -11.14, 2.21], ["Ta", 2.17, -8.89, 2.23], ["Ta", 4.33, -6.54, 2.27], ["Ta", -2.16, -15.55, 4.52], ["Ta", 4.38, -8.87, 4.43], ["Ta", -4.44, -6.67, -2.18], ["Ta", -2.17, -4.43, -2.22], ["Ta", -4.55, -8.82, -0.04], ["Ta", -2.19, -6.63, 0.03], ["Ta", 0.04, -4.38, 0.05], ["Ta", -4.51, -11.04, 2.22], ["Ta", -2.21, -8.85, 2.24], ["Ta", 0.05, -6.58, 2.23], ["Ta", -4.5, -13.21, 4.49], ["Ta", -2.16, -11.06, 4.44], ["Ta", 0.04, -8.81, 4.47], ["Ta", -4.48, -4.42, -0.1], ["Ta", -2.23, -2.21, -0.04], ["Ta", 0.02, -0.03, -0.01], ["Ta", -6.73, -8.86, 2.04]]}, "run_times": ["relaxations with the learned potential PET-MAD, and not DFT, 4 runs (208 atoms): 41 to 57 s each on 4 vCPUs (AMD EPYC).", "PBEsol relaxation, in VASP, 6 runs (208 atoms): 468 to 3,923 s each on 32 vCPUs (AMD EPYC).", "r²SCAN single point with optical matrix elements, in VASP, 6 runs (208 atoms): 1,004 to 3,406 s each on 32 vCPUs (AMD EPYC, Intel Xeon).", "PBEsol single point with optical matrix elements, in VASP, 6 runs (208 atoms): 798 to 1,903 s each on 32 vCPUs (AMD EPYC, Intel Xeon).", "LDA single point with optical matrix elements, in VASP, 6 runs (208 atoms): 655 to 1,499 s each on 32 vCPUs (AMD EPYC, Intel Xeon)."]}